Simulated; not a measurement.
{"step": "CH2NCH* → CH2NC* + H*", "face": "δ-Ni₂Si(100)", "about": "Part of a network of reactions for the thermal atomic layer deposition of Ni2Si on itself. The slab was cut from the crystal at rev-vdW-DF2's lattice (a = 5.016, b = 3.715, c = 7.040 Å), and is 6.9 Å thick, with its lowest 44% of atoms held and Ni outermost. In rev-vdW-DF2 it had the lowest surface energy, by only 1 to 3%, of 57 endings of 9 low-index faces that aren't polar, each in its smallest cell, at chemical potentials midway between those of the film's equilibria with its two neighbouring solids. In rev-vdW-DF2's tests of this slab with Cl, CO and an adatom, a finer k-mesh than the energies' moved an energy of adsorption by up to 0.007 eV (0.5%), a wider cell (where the site was the same) by 0.009 eV (0.7%), and more held layers by 0.07 eV (5.0%), where the percentages are of those energies' mean size. The film is taken to be this form of the crystal, though it may grow in another, or be amorphous.", "method": "Plane-wave PAW DFT in our DFT code. rev-vdW-DF2 made the structures and vibrations, from starts that learned potentials proposed, and r²SCAN+rVV10, optB88-vdW and RPBE are single points on those structures. optB88-vdW is close kin to rev-vdW-DF2, so their agreement shows little, and RPBE has no dispersion, so it binds large fragments too weakly. A star marks what is adsorbed. Each fragment is alone in its cell on a clean face, where a film that grows is crowded and rough. Energies are electronic, with no zero-point energy unless they say so. The slab is Ni48Si24, with its lowest 32 atoms held, in a cell of 1.05 nm² by 22.5 Å, with a dipole correction. Its k-mesh is 2×2 shifted for structures and 3×3 for energies, which are extrapolated from a Gaussian smearing of 0.2 eV. Each energy had a search for lower electronic states. rev-vdW-DF2's also tested for a magnet, and the other methods have spin only where it found one. Wavenumbers are with the slab held still, so by the reduced mass the stretch of a bond to one of its atoms is too low, by up to about half where that atom is much the lighter. Reactants and products are each at their lowest found, and apart, from runs that aren't among those timed here. Atoms count as bonded within 1.22 times the sum of their covalent radii plus 0.1 Å, and hollows of different stacking aren't told apart.", "search": "The learned potential PET-MAD began 18 scans and 40 guesses with the bonds half made, and refined the lowest, which it also tried at 24 other places. Another learned potential climbed from 32 copies of the lowest tops. DFT tried 4 of the lowest paths, and a lower one may exist. Moves between sites and conformers are taken to be faster than the step. One calculator jumped between all these structures, which is the likely cause of any warning on its trajectory's energy.", "known_errors": ["Against 15 barriers of small molecules on Ru, Rh, Ir and NiAl, derived from measurements (three are those of functionals that match molecular beams, one of them RPBE), the mean absolute error was 0.41 eV (46% of the mean size) in rev-vdW-DF2, 0.50 (55%) in r²SCAN+rVV10, 0.35 (39%) in optB88-vdW and 0.16 (18%) in RPBE. On average rev-vdW-DF2 put the 7 from the gas 0.56 eV (77%) too low, the 5 splittings on the surface 0.29 eV (31%) too low and the 3 recombinations 0.28 eV (22%) too high. In rev-vdW-DF2, 29 differences between them of over 0.2 eV (0.87 on average) were 58% off, and 86% had the right sign. So rev-vdW-DF2 missed our pass mark (0.2 eV and 25%, with differences under 50% off and 85% right in sign). RPBE met it. Trends between faces are barely tested. No measured case had a halogen, a precursor or a large ligand, or was on Mo or a silicide.", "A random 162 steps were searched again on PET-MAD alone, about three times as hard and from another seed. In rev-vdW-DF2 its top was over 0.1 eV lower (about 14% of a typical barrier) in 24, and that much higher in 11. Only 10 of the lower ones were converged saddles that lead to the products, and those were at most 0.5 eV lower.", "As a test of the program alone, VASP made r²SCAN+rVV10 single points on the same structures for 1099 steps of smaller fragments without spin. Its barriers differed from our DFT code's by a mean 0.004 eV (0.6% of their mean size), and by at most 0.03."], "outcome": "The top is a saddle that was converged on DFT's forces, with a negative curvature along its mode. DFT relaxations from its two sides gave the structures before and after it. Those could stop at 0.05 eV/Å, so either may be a shelf and no true minimum.", "top_above_the_reactants_eV": {"rev-vdW-DF2": 0.91, "r²SCAN+rVV10": 0.87, "optB88-vdW": 1.01, "RPBE": 1.1, "range": "0.23 eV, 24% of their mean size (0.14 eV without RPBE)"}, "reaction_energy_eV": {"rev-vdW-DF2": 0.11, "r²SCAN+rVV10": 0.02, "optB88-vdW": 0.16, "RPBE": 0.16, "range": "0.14 eV, 124% of their mean size (0.14 eV without RPBE)", "signs": "too near zero to tell"}, "rates": {"about": "By transition-state theory, at kT/h over the highest in free energy of the top and the two sides, with no tunnelling, diffusion or count of equivalent paths. Where two fragments meet, a constant is per site, and is to be multiplied by both coverages. The adsorbate's atoms vibrate harmonically on a rigid slab, with imaginary modes and those under 50 cm⁻¹ raised to that, which understates the entropy of what is loosely bound.", "°C": [200, 300, 400], "forward": {"rev-vdW-DF2_zero_point_change_to_the_top_eV": -0.13, "rev-vdW-DF2_prefactor_over_the_top_at_300_°C_per_s": "1.6e+12", "log10_rate_constant_per_s": {"rev-vdW-DF2": [3.9, 5.3, 6.4], "r²SCAN+rVV10": [4.3, 5.7, 6.7], "optB88-vdW": [2.7, 4.4, 5.6], "RPBE": [1.8, 3.6, 4.9], "range": [2.5, 2.1, 1.8], "range_without_RPBE": [1.6, 1.3, 1.1]}}, "backward": {"rev-vdW-DF2_zero_point_change_to_the_top_eV": -0.02, "rev-vdW-DF2_prefactor_over_the_top_at_300_°C_per_s": "1.6e+12", "log10_rate_constant_per_s": {"rev-vdW-DF2": [4.0, 5.4, 6.4], "r²SCAN+rVV10": [3.4, 4.9, 6.0], "optB88-vdW": [3.3, 4.9, 6.0], "RPBE": [2.3, 4.1, 5.3], "range": [1.7, 1.3, 1.1], "range_without_RPBE": [0.7, 0.5, 0.4]}}}, "in_rev-vdW-DF2": {"apart": {"CH2NCH*": "C to 1 Ni (×2)", "CH2NC*": "C to 1 Ni (×2)", "H*": "H to 2 Ni"}, "along_the_path": {"before": {"eV_against_the_top_on_the_structures_mesh": -0.5, "parting_C1–H2_Å": 1.11, "bonded": "C to 1 Ni (×2); N to 1 Ni"}, "top": {"eV_against_the_top_on_the_structures_mesh": 0.0, "parting_C1–H2_Å": 1.29, "bonded": "C to 1 Ni (×2); N to 1 Ni"}, "after": {"eV_against_the_top_on_the_structures_mesh": -0.44, "parting_C1–H2_Å": 2.41, "bonded": "C to 2 Ni; H to 2 Ni; N to 1 Ni; C to 1 Ni"}}, "at_the_top": {"bonds_to_the_slab_Å": {"C1–Ni(s)": [1.81], "N3–Ni(s)": [1.99], "C4–Ni(s)": [2.03]}, "own_bonds_Å": {"C1–H2": 1.29, "C1–N3": 1.28, "N3–C4": 1.43, "C4–H5": 1.1, "C4–H6": 1.1}, "bader_charge_e": -0.58, "bader_charges_e": {"C1": 0.36, "H2": -0.02, "N3": -1.21, "C4": 0.21, "H5": 0.04, "H6": 0.03}, "work_function_eV": {"clean": 4.95, "with_it": 4.92}, "d_band_centre_of_the_bonded_atoms_when_clean_eV": -1.43, "largest_move_of_a_slab_atom_Å": 0.68, "wavenumbers_cm-1": "379i 140 200 248 351 400 411 515 671 892 978 1038 1148 1359 1409 1465 2923 3040", "structure_Å": "C1 0.00 0.00 1.26; H2 1.27 0.13 1.05; N3 -0.62 1.09 1.52; C4 -0.01 2.39 1.54; H5 -0.55 3.08 2.19; H6 1.07 2.35 1.73; Ni(s) 0.55 -1.30 0.13; Ni(s) -1.97 1.21 0.07; Ni(s) -0.28 3.05 -0.36"}}, "run_times": ["a search for a fragment's poses with the learned potential PET-MAD (78 atoms): 529 s on 16 vCPUs (AMD EPYC).", "a search for a step's saddles with the learned potential PET-MAD (78 atoms): 810 s on 16 vCPUs (Intel Xeon).", "rev-vdW-DF2 search for a saddle and its ends in our DFT code, with the learned potential PET-MAD choosing the steps, 2 runs (78 atoms): 287 to 1,549 s each on 16 vCPUs (AMD EPYC, Intel Xeon).", "rev-vdW-DF2 relaxation of a slab in our DFT code (72 atoms): 23 s on 16 vCPUs (AMD EPYC).", "rev-vdW-DF2 single point on a slab in our DFT code, with a search for lower electronic states, 3 runs (72 to 78 atoms): 21 to 643 s each on 16 vCPUs (AMD EPYC, Intel Xeon).", "r²SCAN+rVV10 single point on a slab in our DFT code, with a search for lower electronic states, 2 runs (72 to 78 atoms): 89 to 138 s each on 16 vCPUs (AMD EPYC).", "optB88-vdW single point on a slab in our DFT code, with a search for lower electronic states, 2 runs (72 to 78 atoms): 32 to 55 s each on 16 vCPUs (AMD EPYC).", "RPBE single point on a slab in our DFT code, with a search for lower electronic states, 2 runs (72 to 78 atoms): 26 to 38 s each on 16 vCPUs (AMD EPYC).", "searches for saddles and their ends with a learned potential, and not DFT (78 atoms): 18 s on one shared H100.", "rev-vdW-DF2 force constants of an adsorbate by finite differences in our DFT code (78 atoms): 565 s on 16 vCPUs (AMD EPYC)."]}